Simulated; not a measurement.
{"formula": "C6H5F", "space_group": "P4_32_12", "property": "effective masses", "method": {"name": "r²SCAN+rVV10 without spin–orbit coupling or phonons, as the bare bands' conductivity masses, averaged over each edge's carriers at 300 K", "program": "The DFT code and BoltzTraP2 26.3.1"}, "notes": ["A carrier's mass is the harmonic mean over directions.", "The distance to the next band is the least at one k-point, among the states within 0.1 eV of the edge.", "Values are capped at 50 mₑ. A heavier mass is only rough, and the interpolation's noise can make it far too light.", "Coordinates of k are in the reciprocal axes of the conventional cell.", "The remaining notes are on the crystal's structure and ground state.", "In a crystal of molecules, the gap in r²SCAN+rVV10 was typically 35 to 45% narrower than by G₀W₀ in our tests."], "values": {"electron_mass_mₑ": 3.5, "electron_masses_by_direction_mₑ": {"in the ab plane": 2.4, "along c": "over 50"}, "electron_density_of_states_mass_mₑ": 8.5, "effective_density_of_conduction_states_at_300_K_per_cm3": 6.3e+20, "conduction_bottom_at": "M", "distance_to_the_next_conduction_band_eV": 0.0, "hole_mass_mₑ": 4.9, "hole_masses_by_direction_mₑ": {"in the ab plane": 5.2, "along c": 4.4}, "hole_density_of_states_mass_mₑ": 9.9, "effective_density_of_valence_states_at_300_K_per_cm3": 7.8e+20, "valence_top_at": "near k = (0.32, 0.32, 0)", "distance_to_the_next_valence_band_eV": 0.0}, "structure": {"cell": {"a": 5.622, "c": 14.372}, "sites": [["C", "4a", 0.0125, 0.0125, 0], ["C", "4a", 0.6674, 0.6674, 0], ["C", "8b", 0.0454, 0.8145, 0.9445], ["C", "8b", 0.1311, 0.359, 0.4445], ["H", "4a", 0.531, 0.531, 0], ["H", "8b", -0.0148, 0.6114, 0.1508], ["H", "8b", 0.2037, 0.7984, 0.9021], ["F", "4a", 0.1832, 0.1832, 0]], "relaxed_in": "r²SCAN+rVV10", "starting_structure": "a measured one from the Crystallography Open Database"}, "ground_state": {"method": "r²SCAN+rVV10", "program": "dft", "energy_above_hull_meV_per_atom": 192, "magnetic_order": "none"}, "notes_on_the_results": {"notes": ["Electrons, whose edge lies at M: 2.35 mₑ in the ab plane and 56 along c, with a harmonic mean of 3.45. Their density-of-states mass, with all bands and valleys, is 8.54 mₑ. Four bands meet at the edge, to within 5 meV.", "The remaining notes are on the crystal's structure and ground state.", "Its volume ends 7% smaller than in the measured structure from which it began. The calculation leaves out thermal and zero-point expansion."], "on_the_method": {"known_error": "We have no test on crystals of molecules or on bands as narrow as its electrons' and holes', whose masses depend strongly on the functional, and whose real carriers often hop as small polarons."}}, "run_times": {"this_property": ["r²SCAN+rVV10 single point with band energies, 5 runs (48 atoms, 18 k-points): from 11 s (bands at 24 k-points) to 94 s (bands at 320 k-points) on 16 vCPUs (AMD EPYC), summing to 4.3 min.", "r²SCAN+rVV10 single point with band energies (48 atoms, 18 k-points, bands at 1 k-point): 14 s on 4 vCPUs (AMD EPYC).", "BoltzTraP2, band interpolation and Boltzmann transport (48 atoms, 8 bands, 293 irreducible k-points): 5 s on 4 vCPUs (AMD EPYC).", "Together these used 71 vCPU-minutes."]}}